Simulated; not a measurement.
{"formula": "KSbClF3", "space_group": "Pbca", "property": "phonon spectrum", "method": {"name": "harmonic phonons by finite displacements in r²SCAN", "program": "The DFT code for the forces and phonopy 4.13 for the interpolation, with our own scripts for the force constants and sums", "known_error": "In our tests of r²SCAN on insulators without moments, the highest optical frequency at Γ, without any longitudinal shift, was typically 1.3% from the measured one (91 crystals) and the entropy at 298 K 1.2% (62), with nine in ten within about 6 and 4%, but one soft polar mode was 30% too low."}, "notes": ["The force constants are from frozen waves at 8 distinct wavevectors, on a superlattice that is at least 15 Å across.", "The LO–TO splitting is from Born charges and ε∞ found by perturbation theory with r²SCAN.", "The optical frequencies at Γ are without the shift of the longitudinal modes.", "The sums over the modes are given whether or not the crystal survives to each temperature, and leave out anharmonicity and thermal expansion.", "An instability between the calculated wavevectors could be missed, as could a weak one to a uniform strain.", "The Debye temperature is that of a Debye spectrum with the same mean frequency, and can lie far from the usual one, which rests on the sound waves.", "The dispersion's lines are in the reciprocal axes of the conventional cell, and run from Γ up to the wave that doubles the primitive cell. A point with * is interpolated, which is least sure for the lowest branches, and can make a real mode imaginary. At ζ = 0 the longitudinal modes have their shift for that direction. Only the lowest and the highest modes are listed, and … stands for the rest.", "Wavevectors q are in the reciprocal axes of the conventional cell.", "The values leave out spin–orbit coupling.", "The remaining notes are on the crystal's structure and ground state.", "The gap of a halide in r²SCAN is typically 25 to 35% too narrow, by our tests.", "With spin–orbit coupling a gap in r²SCAN is usually too narrow, so it needn't be nearer the real one than the gap without."], "caution": "The crystal's structure or ground state is in some doubt; see the notes after the results.", "values": {"has_imaginary_modes": false, "highest_frequency_cm-1": 575, "optical_frequencies_at_gamma_cm-1": [26, 38, 38, 40, 42, 43, 44, 46, 47, 51, 51, 58, 61, 61, 61, 63, 64, 66, 68, 68, 73, 76, 77, 78, 78, 82, 85, 86, 86, 87, 90, 90, 90, 92, 94, 100, 100, 101, 105, 106, 106, 107, 107, 107, 109, 109, 111, 113, 114, 115, 117, 118, 119, 119, 120, 121, 122, 123, 127, 127, 128, 129, 132, 133, 134, 134, 135, 136, 140, 141, 143, 145, 146, 147, 148, 150, 151, 152, 160, 162, 163, 167, 168, 169, 170, 172, 173, 174, 174, 177, 180, 180, 187, 232, 233, 235, 235, 236, 236, 243, 244, 247, 248, 253, 259, 261, 262, 262, 264, 291, 292, 292, 292, 292, 293, 293, 295, 482, 484, 484, 486, 487, 487, 489, 490, 493, 503, 509, 513, 513, 513, 515, 518, 541, 547, 550, 551, 551, 557, 560, 570], "highest_longitudinal_frequency_at_gamma_cm-1": 575, "frequencies_at_zone_boundary_cm-1": {"q = (0, 0, 1/2)": [16, 16, 20, 20, 33, 33, 40, 40, 46, 46, 50, 50, 50, 50, 58, 58, 60, 60, 62, 62, 68, 68, 73, 73, 74, 74, 77, 77, 83, 83, 87, 87, 87, 87, 92, 92, 96, 96, 97, 97, 102, 102, 106, 106, 106, 106, 111, 111, 111, 111, 117, 117, 118, 118, 118, 118, 120, 120, 122, 122, 127, 127, 127, 127, 131, 131, 133, 133, 134, 134, 140, 140, 144, 144, 144, 144, 149, 149, 151, 151, 160, 160, 166, 166, 169, 169, 170, 170, 173, 173, 174, 174, 178, 178, 186, 186, 234, 234, 235, 235, 237, 237, 244, 244, 250, 250, 260, 260, 260, 260, 263, 263, 292, 292, 292, 292, 293, 293, 295, 295, 483, 483, 485, 485, 488, 488, 490, 490, 496, 496, 513, 513, 514, 514, 518, 518, 548, 548, 555, 555, 555, 555, 573, 573], "q = (0, 1/2, 0)": [29, 29, 35, 35, 45, 45, 46, 46, 47, 47, 52, 52, 52, 52, 55, 55, 60, 60, 63, 63, 66, 66, 68, 68, 75, 75, 77, 77, 84, 84, 85, 85, 90, 90, 91, 91, 93, 93, 93, 93, 100, 100, 102, 102, 105, 105, 105, 105, 108, 108, 114, 114, 119, 119, 122, 122, 124, 124, 126, 126, 130, 130, 132, 132, 133, 133, 134, 134, 140, 140, 140, 140, 146, 146, 151, 151, 152, 152, 156, 156, 156, 156, 158, 158, 161, 161, 168, 168, 169, 169, 178, 178, 180, 180, 185, 185, 233, 233, 237, 237, 239, 239, 240, 240, 256, 256, 256, 256, 258, 258, 261, 261, 290, 290, 293, 293, 296, 296, 296, 296, 486, 486, 486, 486, 491, 491, 491, 491, 510, 510, 512, 512, 517, 517, 524, 524, 547, 547, 553, 553, 554, 554, 562, 562], "q = (1/2, 0, 0)": [31, 31, 32, 32, 42, 42, 43, 43, 45, 45, 46, 46, 54, 54, 55, 55, 60, 60, 62, 62, 67, 67, 76, 76, 76, 76, 82, 82, 87, 87, 88, 88, 92, 92, 94, 94, 95, 95, 97, 97, 98, 98, 98, 98, 103, 103, 108, 108, 109, 109, 111, 111, 115, 115, 120, 120, 121, 121, 122, 122, 125, 125, 129, 129, 135, 135, 136, 136, 139, 139, 142, 142, 146, 146, 147, 147, 151, 151, 151, 151, 159, 159, 160, 160, 162, 162, 166, 166, 172, 172, 173, 173, 188, 188, 192, 192, 233, 233, 234, 234, 239, 239, 239, 239, 251, 251, 254, 254, 263, 263, 263, 263, 291, 291, 293, 293, 296, 296, 296, 296, 483, 483, 485, 485, 492, 492, 493, 493, 506, 506, 507, 507, 515, 515, 528, 528, 548, 548, 549, 549, 556, 556, 568, 568], "q = (1/2, 0, 1/2)": [34, 34, 34, 34, 38, 38, 38, 38, 48, 48, 48, 48, 56, 56, 56, 56, 61, 61, 61, 61, 70, 70, 70, 70, 79, 79, 79, 79, 88, 88, 88, 88, 93, 93, 93, 93, 95, 95, 95, 95, 98, 98, 98, 98, 106, 106, 106, 106, 110, 110, 110, 110, 118, 118, 118, 118, 122, 122, 122, 122, 127, 127, 127, 127, 136, 136, 136, 136, 139, 139, 139, 139, 147, 147, 147, 147, 150, 150, 150, 150, 160, 160, 160, 160, 164, 164, 164, 164, 172, 172, 172, 172, 190, 190, 190, 190, 234, 234, 234, 234, 239, 239, 239, 239, 253, 253, 253, 253, 263, 263, 263, 263, 292, 292, 292, 292, 296, 296, 296, 296, 484, 484, 484, 484, 492, 492, 492, 492, 506, 506, 506, 506, 520, 520, 520, 520, 551, 551, 551, 551, 562, 562, 562, 562], "q = (0, 1/2, 1/2)": [36, 36, 36, 36, 40, 40, 40, 40, 52, 52, 52, 52, 54, 54, 54, 54, 62, 62, 62, 62, 68, 68, 68, 68, 76, 76, 76, 76, 81, 81, 81, 81, 92, 92, 92, 92, 93, 93, 93, 93, 100, 100, 100, 100, 106, 106, 106, 106, 111, 111, 111, 111, 120, 120, 120, 120, 126, 126, 126, 126, 129, 129, 129, 129, 134, 134, 134, 134, 143, 143, 143, 143, 146, 146, 146, 146, 154, 154, 154, 154, 157, 157, 157, 157, 163, 163, 163, 163, 175, 175, 175, 175, 182, 182, 182, 182, 235, 235, 235, 235, 239, 239, 239, 239, 256, 256, 256, 256, 260, 260, 260, 260, 291, 291, 291, 291, 296, 296, 296, 296, 487, 487, 487, 487, 490, 490, 490, 490, 513, 513, 513, 513, 518, 518, 518, 518, 553, 553, 553, 553, 557, 557, 557, 557], "q = (1/2, 1/2, 0)": [39, 39, 39, 39, 44, 44, 44, 44, 50, 50, 50, 50, 54, 54, 54, 54, 63, 63, 63, 63, 71, 71, 71, 71, 75, 75, 75, 75, 82, 82, 82, 82, 86, 86, 86, 86, 94, 94, 94, 94, 100, 100, 100, 100, 103, 103, 103, 103, 112, 112, 112, 112, 121, 121, 121, 121, 128, 128, 128, 128, 133, 133, 133, 133, 136, 136, 136, 136, 142, 142, 142, 142, 147, 147, 147, 147, 153, 153, 153, 153, 156, 156, 156, 156, 168, 168, 168, 168, 172, 172, 172, 172, 176, 176, 176, 176, 234, 234, 234, 234, 239, 239, 239, 239, 254, 254, 254, 254, 262, 262, 262, 262, 293, 293, 293, 293, 295, 295, 295, 295, 486, 486, 486, 486, 490, 490, 490, 490, 510, 510, 510, 510, 524, 524, 524, 524, 552, 552, 552, 552, 563, 563, 563, 563], "q = (1/2, 1/2, 1/2)": [39, 39, 39, 39, 44, 44, 44, 44, 49, 49, 49, 49, 54, 54, 54, 54, 64, 64, 64, 64, 72, 72, 72, 72, 77, 77, 77, 77, 77, 77, 77, 77, 88, 88, 88, 88, 95, 95, 95, 95, 100, 100, 100, 100, 102, 102, 102, 102, 111, 111, 111, 111, 122, 122, 122, 122, 127, 127, 127, 127, 134, 134, 134, 134, 138, 138, 138, 138, 139, 139, 139, 139, 148, 148, 148, 148, 152, 152, 152, 152, 158, 158, 158, 158, 168, 168, 168, 168, 172, 172, 172, 172, 177, 177, 177, 177, 234, 234, 234, 234, 239, 239, 239, 239, 254, 254, 254, 254, 263, 263, 263, 263, 294, 294, 294, 294, 294, 294, 294, 294, 487, 487, 487, 487, 488, 488, 488, 488, 512, 512, 512, 512, 521, 521, 521, 521, 556, 556, 556, 556, 560, 560, 560, 560]}, "dispersion_cm-1": {"(ζ, 0, 0)": {"ζ = 0": [0, 0, 0, 26, 38, 38, 40, 42, 44, 45, 46, 47, 51, 51, 58, 61, 61, "…", 551, 555, 557, 560, 570], "ζ = 1/4*": [17, 18, 31, 32, 37, 38, 41, 43, 44, 46, 47, 49, 51, 53, 54, "…", 552, 554, 557, 563, 570], "ζ = 1/2": [31, 31, 32, 32, 42, 42, 43, 43, 45, 45, 46, 46, 54, 54, 55, 55, 60, 60, 62, 62, 67, 67, 76, 76, 76, 76, 82, 82, 87, 87, "…", 528, 528, 548, 548, 549, 549, 556, 556, 568, 568]}, "(0, ζ, 0)": {"ζ = 0": [0, 0, 0, 26, 38, 38, 40, 42, 43, 44, 46, 47, 51, 51, 58, 61, 61, "…", 551, 551, 557, 561, 570], "ζ = 1/4*": [16, 16, 29, 34, 35, 41, 43, 44, 45, 45, 48, 49, 50, 53, 57, "…", 550, 553, 553, 558, 558, 567], "ζ = 1/2": [29, 29, 35, 35, 45, 45, 46, 46, 47, 47, 52, 52, 52, 52, 55, 55, 60, 60, 63, 63, 67, 67, 68, 68, 75, 75, 77, 77, 84, 84, "…", 524, 524, 547, 547, 553, 553, 554, 554, 562, 562]}, "(0, 0, ζ)": {"ζ = 0": [0, 0, 0, 26, 38, 38, 40, 42, 43, 44, 46, 47, 51, 51, 58, 61, 61, 61, "…", 551, 557, 560, 570, 575], "ζ = 1/4*": [8, 10, 17, 23, 30, 39, 40, 44, 44, 46, 46, 48, 51, 53, 54, "…", 553, 556, 559, 571, 574], "ζ = 1/2": [16, 16, 20, 20, 33, 33, 40, 40, 46, 46, 49, 49, 50, 50, 58, 58, 60, 60, 62, 62, 68, 68, 73, 73, 74, 74, 77, 77, 83, 83, "…", 518, 518, 548, 548, 555, 555, 555, 555, 573, 573]}}, "density_of_states": {"bin_width_cm-1": 40, "percent_of_modes": [4, 16, 19, 20, 9, 5, 7, 6, 0, 0, 0, 0, 10, 5, 1]}, "mean_frequency_cm-1": 202, "mean_frequency_by_element_cm-1": {"K": 116, "Sb": 144, "Cl": 120, "F": 278}, "debye_temperature_of_the_mean_frequency_K": 388, "widest_gap_cm-1": 183, "branch_groups": [{"branches": 96, "range_cm-1": [0, 196], "kinetic_energy_percent": {"F": 31, "K": 25, "Cl": 24, "Sb": 20}}, {"branches": 16, "range_cm-1": [232, 264], "kinetic_energy_percent": {"F": 89}}, {"branches": 8, "range_cm-1": [290, 299], "kinetic_energy_percent": {"F": 88}}, {"branches": 24, "range_cm-1": [482, 575], "kinetic_energy_percent": {"F": 88, "Sb": 12}}], "zero_point_energy_meV_per_atom": 37.7, "vibrational_free_energy_meV_per_atom": {"50 K": 37, "100 K": 32, "200 K": 11, "298 K": -19, "600 K": -154, "1000 K": -391}, "vibrational_entropy_J_per_K_mol_atoms": {"50 K": 5.1, "100 K": 13.2, "200 K": 25.5, "298 K": 34.1, "600 K": 50.5, "1000 K": 63.0}, "isochoric_heat_capacity_J_per_K_mol_atoms": {"50 K": 8.4, "100 K": 15.0, "200 K": 20.3, "298 K": 22.4, "600 K": 24.2, "1000 K": 24.7}, "isochoric_specific_heat_at_298_K_J_per_g_K": 0.53, "mean_on_site_force_constant_N_per_m": {"K": 35, "Sb": 317, "Cl": 35, "F": 119}, "rms_displacement_along_one_axis_at_298_K_Å": {"K": 0.161, "Sb": 0.136, "Cl": 0.165, "F": 0.171}, "rms_displacement_along_one_axis_at_0_K_Å": {"K": 0.066, "Sb": 0.044, "Cl": 0.069, "F": 0.074}, "rms_displacement_by_axis_at_298_K_Å": {"K": {"a": 0.161, "b": 0.154, "c": 0.168}, "Sb": {"a": 0.133, "b": 0.139, "c": 0.135}, "Cl": {"a": 0.153, "b": 0.169, "c": 0.174}, "F": {"a": 0.159, "b": 0.166, "c": 0.186}}}, "structure": {"cell": {"a": 7.997, "b": 8.076, "c": 14.715}, "sites": [["K", "8c", 0.1814, 0.1964, 0.059], ["Sb", "8c", 0.1287, 0.0036, 0.3246], ["Cl", "8c", 0.0165, 0.1304, 0.8554], ["F", "8c", 0.1096, 0.7332, 0.8535], ["F", "8c", 0.1131, 0.4972, 0.1505], ["F", "8c", 0.1629, 0.0342, 0.4553]], "relaxed_in": "r²SCAN", "starting_structure": "a calculated one from the Materials Project"}, "ground_state": {"method": "r²SCAN", "program": "dft", "energy_above_hull_meV_per_atom": 0, "magnetic_order": "none"}, "notes_on_the_results": {"notes": ["The zone's boundary is listed only where a wave doubles the cell. The softest mode there has 46% of its kinetic energy on Sb, 24% on F, 16% on K and 14% on Cl, and moves the atoms mostly along b.", "The remaining notes are on the crystal's structure and ground state.", "The ground state's band edges weren't searched for again with spin–orbit coupling, so its gap with that may be too wide."]}, "run_times": {"this_property": ["r²SCAN single point, 164 runs: from 16 s (48 atoms, 16 k-points) to 2.0 min (96 atoms, 8 k-points) on 16 vCPUs, summing to 2.2 h.", "r²SCAN DFPT permittivity and Born charges with their ground state (48 atoms, 18 k-points, further k-points of its own for the field's response): 45 s on 16 vCPUs (AMD EPYC).", "phonopy, phonon spectrum and thermal properties from given force constants (48 atoms): 10 s on 4 vCPUs (AMD EPYC).", "phonopy, phonon density of states from given force constants (48 atoms): 4 s on 4 vCPUs (AMD EPYC).", "phonopy, phonon dispersion from given force constants (48 atoms): 3 s on 4 vCPUs (AMD EPYC).", "Together these used 36 vCPU-hours."]}}